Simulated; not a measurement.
{"formula": "EuTa2O6", "space_group": "Pnma", "property": "band gap", "method": {"name": "HSE06, without phonons or spin–orbit coupling", "program": "our DFT code", "known_error": "In our tests on three rock-salt chalcogenides of divalent europium, HSE06's gap was 1 to 1.5 eV narrower than the measured one, and we have no test on its other compounds."}, "notes": ["With divalent europium this gap depends on the code: VASP's is usually about 0.3 eV narrower than our DFT code's.", "HSE06 with spin–orbit coupling isn't set up here for magnets.", "Spin–orbit coupling, which is left out, may change this gap.", "Coordinates of k are in the reciprocal axes of the conventional cell.", "The remaining notes are on the crystal's structure and ground state.", "r²SCAN can make the volume of a compound of divalent Eu 5% too small.", "r²SCAN puts europium's filled 4f states too high, so the real gap may be much wider than r²SCAN's.", "The ground state's band edges weren't searched for again with spin–orbit coupling, so its gap with that may be too wide. The ground state's two gaps alone don't show whether spin–orbit coupling has inverted the bands.", "r²SCAN can choose the wrong magnetic order, or give one to a crystal that really has none."], "structure": {"cell": {"a": 11.095, "b": 7.63, "c": 5.518}, "sites": [["Eu", "4c", 0.0425, 0.25, 0.0431], ["Ta", "8d", 0.1417, 0.5038, 0.54], ["O", "4c", 0.1458, 0.25, 0.4612], ["O", "4c", 0.3732, 0.25, 0.1428], ["O", "8d", 0.0238, 0.5373, 0.2774], ["O", "8d", 0.2122, 0.0518, 0.8665]], "relaxed_in": "r²SCAN", "starting_structure": "a measured one from the Crystallography Open Database"}, "values": {"band_gap_eV": 0.92, "gap_type": "direct", "valence_top_at": "Γ", "conduction_bottom_at": "Γ", "least_direct_gap_eV": 0.92, "band_gap_with_spin_orbit_eV": null}, "ground_state": {"method": "r²SCAN", "program": "our DFT code", "energy_above_hull_meV_per_atom": 0, "band_gap_eV": 0.12, "band_gap_with_spin_orbit_eV": 0.08, "magnetic_order": "antiferromagnetic"}, "notes_on_the_results": {"notes": ["The valence bands are as high at the zone-boundary point k = (0.5, 0, 0), to within 0.01 eV."]}, "run_times": {"this_property": ["Our DFT code, HSE06 single point with band energies, 2 runs (36 atoms, 16 k-points, spin-polarised): 2.0 min (bands at 4 k-points) and 2.2 min (bands at 7 k-points) on 16 vCPUs (AMD EPYC).", "Our DFT code, PBEsol+U single point (36 atoms, 8 k-points, spin-polarised): 21 s on 4 vCPUs (Intel Xeon).", "Our DFT code, HSE06 single point (36 atoms, 16 k-points, spin-polarised): 88 s on 16 vCPUs (AMD EPYC).", "Together these used 93 vCPU-minutes."]}}